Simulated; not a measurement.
{"formula": "RbCuI2Br6", "space_group": "P-1", "property": "effective masses", "method": {"name": "r²SCAN+rVV10 without spin–orbit coupling or phonons, as the bare bands' conductivity masses, averaged over each edge's carriers at 300 K", "program": "The DFT code and BoltzTraP2 26.3.1"}, "notes": ["A carrier's mass is the harmonic mean over directions.", "The distance to the next band is the least at one k-point, among the states within 0.1 eV of the edge.", "Spin–orbit coupling on its heavy atoms can change the masses markedly.", "Coordinates of k are in the reciprocal axes of the conventional cell.", "The remaining notes are on the crystal's structure and ground state.", "r²SCAN+rVV10 puts Cu's and Ag's filled d levels too high, so such a compound's gap is typically 1 to 2 eV too narrow, and can close."], "caution": "Some of these results are doubtful; see the notes after them.", "values": {"electron_mass_mₑ": 1.3, "electron_masses_by_direction_mₑ": {"at 2° from [10−1]": 0.57, "at 15° from b": 1.9, "at 25° from [111]": 14}, "electron_density_of_states_mass_mₑ": 3.0, "effective_density_of_conduction_states_at_300_K_per_cm3": 1.3e+20, "conduction_bottom_at": "near k = (−0.64, 0.33, 0.45)", "distance_to_the_next_conduction_band_eV": 1.92, "hole_mass_mₑ": 4.9, "hole_masses_by_direction_mₑ": {"along [10−1]": 3.4, "at 3° from the normal to the ac plane": 4.9, "at 7° from [101]": 8.5}, "hole_density_of_states_mass_mₑ": 7.4, "effective_density_of_valence_states_at_300_K_per_cm3": 5e+20, "valence_top_at": "near k = (0.25, −0.34, 0.08)", "distance_to_the_next_valence_band_eV": 0.05}, "structure": {"cell": {"a": 6.987, "b": 7.327, "c": 7.959, "alpha": 91.82, "beta": 100.11, "gamma": 119.52}, "sites": [["Rb", "1a", 0, 0, 0], ["Cu", "1g", 0, 0.5, 0.5], ["I", "2i", 0.3367, 0.617, 0.0774], ["Br", "2i", 0.1157, 0.8155, 0.3846], ["Br", "2i", 0.2135, 0.3985, 0.3585], ["Br", "2i", 0.435, 0.7831, 0.7952]], "relaxed_in": "r²SCAN+rVV10", "starting_structure": "a calculated one from the Alexandria database"}, "ground_state": {"method": "r²SCAN+rVV10", "program": "dft", "energy_above_hull_meV_per_atom": 78, "magnetic_order": "none"}, "notes_on_the_results": {"notes": ["The gap of these bands, 0.32 eV, is well under HSE06's with spin–orbit coupling, 0.68, so their edges may be other states than the real ones, or have other shapes.", "The remaining notes are on the crystal's structure and ground state.", "The crystal's relaxation moved far from the starting structure."], "on_the_method": {"known_error": "We have no test on bands as narrow as its holes', whose masses depend strongly on the functional, and whose real carriers often hop as small polarons."}}, "run_times": {"this_property": ["r²SCAN+rVV10 single point with band energies, 6 runs (10 atoms, 80 k-points): from 14 s (bands at 2 k-points) to 35 s (bands at 320 k-points) on 16 vCPUs (Intel Xeon), summing to 2.6 min.", "BoltzTraP2, band interpolation and Boltzmann transport (10 atoms, 5 bands, 615 irreducible k-points): 7 s on 4 vCPUs (AMD EPYC).", "Together these used 43 vCPU-minutes."]}}